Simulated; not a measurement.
{"formula": "AgGa", "space_group": "Pnma", "property": "relaxed structure and formation energy", "method": {"name": "r²SCAN", "program": "dft", "known_error": "On alloys and other crystals with few anions or none in our tests, it missed measured formation enthalpies by 0.05 eV per atom and volumes by 1.5% on average. Its competing phases and elements may have used any of our builds. Put on one zero, their energies agreed within 0.13 meV per atom in nine of ten, but about one magnetic run in fifty ended in another state."}, "notes": ["A learned potential took the relaxation's first steps, and DFT finished it. No distortion of lower symmetry was looked for, except any that an order of spins or orbitals brings, so the crystal may be unstable against one.", "The hull is built from a list of measured and predicted phases of these elements, in the same method. Most of those were relaxed by a learned potential and then loosely by DFT, which in a few left the potential's cell as it was.", "In our tests the cohesive energies of 22 transition metals missed by 0.4 eV per atom on average, and a compound carries its elements' errors in proportion.", "The states at the Fermi level are averaged over about 0.1 eV.", "The formation energy is relative to fcc Ag and α-Ga."], "structure": {"cell": {"a": 6.555, "b": 3.063, "c": 6.954}, "sites": [["Ag", "4c", 0.0113, 0.25, 0.1773], ["Ga", "4c", 0.1694, 0.25, 0.5445]], "relaxed_in": "r²SCAN", "before_relaxation": {"source": "a calculated one from the Open Quantum Materials Database", "space_group": "P2_1/m", "cell": {"a": 6.569, "b": 3.205, "c": 6.879, "beta": 91.1}, "sites": [["Ag", "2e", 0.0013, 0.25, 0.3242], ["Ag", "2e", 0.521, 0.25, 0.1774], ["Ga", "2e", 0.1697, 0.25, 0.9589], ["Ga", "2e", 0.6698, 0.25, 0.5591]]}}, "values": {"formation_energy_eV_per_atom": 0.018, "energy_above_hull_meV_per_atom": 27, "cohesive_energy_eV_per_atom": 2.84, "band_gap_eV": 0.0, "states_at_fermi_level_per_eV_per_atom": 0.23, "unenhanced_sommerfeld_coefficient_mJ_per_K2_per_mol_of_atoms": 0.54, "density_g_per_cm3": 8.45, "volume_Å3_per_atom": 17.45, "magnetic_order": "none", "dimensions_of_bonding": 3, "is_polar": false, "nearest_neighbours_Å": {"Ag–Ga": 2.72}, "neighbours": {"Ag": "6 Ga at 2.72 to 2.76 Å and 4 Ag (2 at 2.91 and 2 at 3.06 Å)", "Ga": "6 Ag at 2.72 to 2.76 Å and 4 Ga (2 at 2.77 and 2 at 3.06 Å)"}, "lowest_mixture_of_other_formulas": [{"formula": "Ag3Ga", "space_group": "R3", "share_of_atoms": 0.667, "formation_energy_eV_per_atom": -0.014, "structure_is_by_analogy": true}, {"formula": "Ga", "share_of_atoms": 0.333}], "energy_above_that_mixture_meV_per_atom": 27}, "measured": ["Measured on GaAg (Pm-3m): volume 15.94 Å³/atom (diffraction)."], "notes_on_the_results": {"notes": ["The crystal's relaxation began in space group P2_1/m with 8 atoms in the primitive cell, and ended within 0.03 Å of the higher symmetry of space group Pnma.", "Another structure of this formula, one from Alexandria in space group Pmmn, lies 5 meV per atom above the crystal, which counts as a tie, and its volume is about 3% smaller.", "The relaxed crystal is itself among the listed phases, one built by analogy with a form of AuGa.", "No lower state came from starting with parallel spins.", "Its electrons could fill whole bands, but these overlap the next by at least 1.83 eV."]}, "run_times": {"relaxation_and_ground_state": ["The learned potential PET-MAD, first guess at the structure, which DFT may not use (8 atoms): 12 s on 4 vCPUs (AMD EPYC).", "r²SCAN single point, 4 runs (8 atoms): from 11 s (216 k-points, light settings) to 16 s (216 k-points, spin-polarised, light settings) on 4 vCPUs (AMD EPYC), summing to 54 s.", "r²SCAN relaxation, 3 runs (8 atoms): from 13 s (300 k-points, 6 steps) to 21 s (624 k-points, 7 steps) on 16 vCPUs (AMD EPYC), summing to 49 s.", "r²SCAN single point with band energies (8 atoms, 288 k-points, bands at 414 k-points): 11 s on 16 vCPUs (AMD EPYC).", "Together these used 20 vCPU-minutes."]}}